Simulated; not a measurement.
{"formula": "CoNi", "space_group": "P-3m1", "property": "Bader charges", "method": {"name": "r²SCAN, with Bader's analysis of the density", "program": "our DFT code", "known_error": "In our tests on over 100 crystals, our DFT code's and VASP's mean charges of an element differed by 0.01 e in the median, and by about 0.3 e at most, in perchlorates, where our DFT code's match a calculation with all the electrons."}, "notes": ["A Bader charge is not an oxidation state: in a salt it's usually smaller, and in an alloy it also counts how the atoms share the space.", "Our own script averages the atoms' charges, and gives any maximum of the density on a bond between two like atoms of a non-metal or metalloid to those atoms.", "Electrons between the atoms, as in an electride, count as an atom's unless the density has a maximum there.", "The remaining notes are on the crystal's structure and ground state.", "r²SCAN puts the magnetic metals Cr, Fe and Co too low in energy beside many of their compounds, so one that has been made can seem unstable, most of all where that element is among its competing phases.", "r²SCAN can give a metal moments that are too large, or that the real one lacks, and can choose the wrong order."], "structure": {"cell": {"a": 2.467, "c": 8.044}, "sites": [["Co", "2d", "1/3", "2/3", 0.122], ["Ni", "2d", "1/3", "2/3", 0.6268]], "relaxed_in": "r²SCAN", "starting_structure": "a calculated one from the Alexandria database"}, "values": {"mean_charges_e": {"Co": 0.07, "Ni": -0.07}, "mean_basin_volumes_Å3": {"Co": 10.4, "Ni": 10.8}}, "ground_state": {"method": "r²SCAN", "program": "our DFT code", "energy_above_hull_meV_per_atom": 22, "magnetic_order": "ferromagnetic"}, "notes_on_the_results": {"notes": ["The remaining notes are on the crystal's structure and ground state.", "The crystal lies 22 meV per atom above another structure of this formula, one from our own calculations in space group Pmma."]}, "run_times": {"this_property": ["Our DFT code, r²SCAN single point with Bader charges (4 atoms, 7,290 k-points, spin-polarised): 37 s on 16 vCPUs (AMD EPYC)."]}}